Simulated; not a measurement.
{"formula": "Li4CuPu3S8", "space_group": "R-3m", "property": "band gap", "method": {"name": "HSE06, without phonons or spin–orbit coupling", "program": "The DFT code, with its own PAW data", "known_error": "We have no test on such magnets, and in our tests on four magnetic dioxides of actinides HSE06 missed the measured gap by 0.3 eV on average."}, "notes": ["HSE06 with spin–orbit coupling isn't set up here for magnets.", "Spin–orbit coupling, which is left out, splits a partly filled f shell, and may change this gap markedly.", "The remaining notes are on the crystal's structure and ground state.", "A partly filled 5f shell has several states in r²SCAN, and a calculation can end in one that is up to 0.1 eV per atom above the lowest, with another gap and another ranking of the magnetic orders.", "r²SCAN puts the filled 5f levels of plutonium too high and the empty ones too low, which can close a gap, and then makes its magnetic order unreliable.", "r²SCAN can give a metal moments that are too large, or that the real one lacks, and can choose the wrong order."], "caution": "The crystal's structure or ground state is in some doubt; see the notes after the results.", "structure": {"cell": {"a": 7.742, "c": 18.348}, "sites": [["Li", "3a", 0, 0, 0], ["Li", "9e", 0.5, 0, 0], ["Cu", "3b", 0, 0, 0.5], ["Pu", "9d", 0.5, 0, 0.5], ["S", "6c", 0, 0, 0.2536], ["S", "18h", 0.162, 0.838, 0.5811]], "relaxed_in": "r²SCAN", "starting_structure": "a calculated one from the Alexandria database"}, "values": {"band_gap_eV": 0.23, "gap_type": null, "least_direct_gap_eV": null, "band_gap_with_spin_orbit_eV": null}, "ground_state": {"method": "r²SCAN", "program": "dft", "energy_above_hull_meV_per_atom": 60, "band_gap_eV": 0.0, "band_gap_with_spin_orbit_eV": 0.0, "magnetic_order": "ferromagnetic"}, "notes_on_the_results": {"notes": ["By itself the majority spin has a gap of 0.23 eV, and the minority spin one of 2.99.", "The band edges were sought over the whole zone, but the least direct gap wasn't.", "HSE06's state is the lowest that the DFT code found in a search among other orbitals, spin states and valences, in the ground state's cell and magnetic order.", "It lies 10 meV per atom below the state that HSE06 reaches without a search, which has no gap.", "Atoms of Pu whose moments are alike in size in r²SCAN, at about 4.35 μB, have from 4.29 to 4.75 μB in it.", "Its electrons have less symmetry than the structure, which wasn't relaxed in that state.", "A distortion would probably widen the gap.", "The search can miss a lower state, and doesn't try orders of the charges or orbitals that need a larger cell.", "The gap is from a k-mesh of 64 points, and changes by under 1% on one of 216.", "The remaining notes are on the crystal's structure and ground state.", "The ground state's moments on plutonium are the spins alone, without the orbital moments that spin–orbit coupling brings. The real moments on plutonium, and their order, may be quite different, or they may vanish."]}, "run_times": {"this_property": ["HSE06 single point (16 atoms, 4×4×4 k-mesh, spin-polarised): 1.8 min on 16 vCPUs (Intel Xeon).", "HSE06 search for a lower state of the electrons (16 atoms, 4×4×4 k-mesh, spin-polarised): 23 min on 16 vCPUs (Intel Xeon).", "HSE06 single point with a search for the band edges (16 atoms, 4×4×4 k-mesh, spin-polarised): 40 s on 16 vCPUs (Intel Xeon).", "HSE06 single point with a search for the band edges, on a denser k-mesh (16 atoms, 6×6×6 k-mesh, spin-polarised): 3.1 min on 16 vCPUs (Intel Xeon).", "Together these used 7.6 vCPU-hours."]}}